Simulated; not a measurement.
{"formula": "ScNbS4", "space_group": "C2/m", "property": "plasma frequency and Fermi velocity", "method": {"name": "r²SCAN+rVV10", "program": "The DFT code and BoltzTraP2 26.3.1", "known_error": "In our tests on 28 metals, its plasma frequencies missed the measured ones by 13% in the median and were mostly too high, most of all in the magnets Fe and FeSn, at 1.7 and 2.6 times the measured."}, "notes": ["BoltzTraP2 interpolated the bands from 1334 irreducible k-points. The sums over the Fermi surface are at 300 K, without spin–orbit coupling. The plasma frequency is Drude's, unscreened. All electrons are taken to have one mean free path λ, which isn't calculated. Correlations that make electrons heavier are left out."], "caution": "Some of these results are doubtful; see the notes after them.", "values": {"plasma_frequency_eV": 0.36, "rms_fermi_velocity_1e5_m_per_s": 1.91, "resistivity_times_mean_free_path_1e-16_ohm_m2": 817, "lowest_plasma_frequency_eV": 0.17, "highest_plasma_frequency_eV": 0.45, "resistivity_times_mean_free_path_along_best_axis_1e-16_ohm_m2": 600, "resistivity_times_mean_free_path_along_worst_axis_1e-16_ohm_m2": null}, "structure": {"cell": {"a": 13.067, "b": 3.547, "c": 6.202, "beta": 118.35}, "sites": [["Sc", "2a", 0, 0, 0], ["Nb", "2d", 0, 0.5, 0.5], ["S", "4i", 0.1253, 0, 0.7814], ["S", "4i", 0.3767, 0, 0.6943]], "relaxed_in": "r²SCAN+rVV10", "starting_structure": "a calculated one from the Alexandria database"}, "ground_state": {"method": "r²SCAN+rVV10", "program": "dft", "energy_above_hull_meV_per_atom": 78, "magnetic_order": "none"}, "notes_on_the_results": {"notes": ["The plasma frequency is 0.45 eV along b, 0.39 at 3° from the normal to the bc plane and 0.17 at 3° from c, with a root mean square of 0.36. On their own k-mesh, these sums have 0.029 states per eV and atom at the Fermi level.", "The resistivity times λ is 600 × 10⁻¹⁶ Ω m² along b, 614 at 3° from the normal to the bc plane and 2700 at 3° from c, with a harmonic mean of 817. A product of over 999 isn't given as a value, since it is only rough, and the k-mesh's noise can make it far too low.", "A plasma frequency under 0.2 eV may be mostly the k-mesh's noise.", "In this method it has few carriers, whose number rests on a slight overlap of the bands, so these figures are only rough.", "The remaining notes are on the crystal's structure and ground state.", "The ground state's bands, in r²SCAN+rVV10, touch or overlap only slightly, and that functional can close a real gap."]}, "run_times": {"this_property": ["r²SCAN+rVV10 single point with band energies, 5 runs (6 atoms, 384 k-points): from 7 s (bands at 176 k-points) to 16 s (bands at 1,334 k-points) on 16 vCPUs (AMD EPYC), summing to 50 s.", "BoltzTraP2, band interpolation and Boltzmann transport, 3 runs (6 atoms, 4 bands): from 4 s (176 irreducible k-points) to 10 s (1,334 irreducible k-points) on 4 vCPUs (AMD EPYC), summing to 18 s.", "Together these used 15 vCPU-minutes."]}}